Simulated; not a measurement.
{"formula": "Cd3BeSe4", "space_group": "P-43m", "property": "Seebeck coefficient against doping and temperature", "of": {"carriers": "electrons"}, "method": {"name": "Boltzmann equation at a constant relaxation time, on r²SCAN's bands with spin–orbit coupling and without rVV10", "program": "The DFT code and BoltzTraP2 26.3.1", "known_error": "In our only tests with gaps over 1 eV in r²SCAN, on three oxides and TiCoSb, whose gaps reach 2.2 eV, it fell short of all 14 measured coefficients, typically by a third."}, "notes": ["BoltzTraP2 interpolated the bands from 88 k-points that symmetry leaves distinct, and misses further points near the edges by about 1 meV.", "Each mass is that of one parabolic band with as many electrons and the same conductivity or Seebeck coefficient.", "While one sign of carrier conducts, the coefficient depends on how the relaxation time changes with energy, and not on its length. The second set of values has scattering in proportion to the density of states, which in doped crystals missed measurements by more, nearly always falling short, and sometimes had the wrong sign.", "The highest power factor is sought among the dopings of 10¹⁷ to 10²¹ per cm³ that give the coefficient the carriers' own sign, and leave the Fermi level within 0.5 eV of the gap.", "Doping only moves the Fermi level in the static crystal's bands, which is crude at 10²¹ per cm³. Phonon drag and polarons are left out, and whether the crystal can be so doped or so heated isn't calculated.", "The remaining notes are on the crystal's structure and ground state.", "The gap in r²SCAN+rVV10 is typically 20 to 30% too narrow, by our tests."], "caution": "Some of these results are doubtful; see the notes after them.", "structure": {"cell": {"a": 5.855}, "sites": [["Cd", "3c", 0, 0.5, 0.5], ["Be", "1a", 0, 0, 0], ["Se", "4e", 0.2238, 0.2238, 0.2238]], "relaxed_in": "r²SCAN+rVV10", "starting_structure": "a calculated one from the Alexandria database"}, "values": {"net_doping_per_cm3": [1e+18, 1e+19, 1e+20, 1e+21], "seebeck_coefficient_microvolt_per_K": {"300 K": [-246, -90, -24, null], "600 K": [-337, -156, -48, null], "900 K": [-393, -205, -71, null]}, "seebeck_coefficient_with_scattering_by_density_of_states_microvolt_per_K": {"300 K": [-197, -55, -7, null], "600 K": [-282, -108, -15, null], "900 K": [-333, -148, -26, null]}, "conductivity_over_relaxation_time_1e18_per_ohm_m_s": {"300 K": [0.19, 1.7, 13, null], "600 K": [0.17, 1.7, 12, null], "900 K": [0.16, 1.6, 12, null]}, "undoped_seebeck_coefficient_microvolt_per_K": {"900 K": -663}, "undoped_seebeck_coefficient_with_scattering_by_density_of_states_microvolt_per_K": {"900 K": -837}, "undoped_conductivity_over_relaxation_time_1e18_per_ohm_m_s": {"900 K": 0.0005}, "undoped_carriers_of_each_sign_per_cm3": {"900 K": 2700000000000000.0}, "fermi_level_above_the_conduction_band_bottom_eV": {"300 K": [0.0, 0.11, 0.44, null], "600 K": [-0.07, 0.08, 0.43, null], "900 K": [-0.16, 0.05, 0.42, null]}, "conductivity_mass_in_electron_masses": {"300 K": [0.15, 0.16, 0.22, null], "600 K": [0.16, 0.17, 0.23, null], "900 K": [0.17, 0.18, 0.23, null]}, "seebeck_mass_in_electron_masses": {"300 K": [0.14, 0.15, 0.17, null], "600 K": [0.15, 0.15, 0.17, null], "900 K": [0.15, 0.16, 0.18, null]}, "highest_power_factor_over_relaxation_time_1e10_W_per_m_K2_s": {"300 K": 1.5, "600 K": 4.1, "900 K": 7.3}, "doping_at_that_power_factor_per_cm3": {"300 K": 4e+18, "600 K": 1e+19, "900 K": 3e+19}, "seebeck_coefficient_at_that_power_factor_microvolt_per_K": {"300 K": -136, "600 K": -134, "900 K": -136}, "gap_of_these_bands_eV": 1.56}, "ground_state": {"method": "r²SCAN+rVV10", "program": "dft", "energy_above_hull_meV_per_atom": 37, "magnetic_order": "none"}, "notes_on_the_results": {"notes": ["The bands have a gap of 1.56 eV, against a gap of 1.68 eV without spin–orbit coupling.", "Within 0.3 eV of their bottom, the conduction bands have minima at Γ (one valley).", "The undoped values hang on the gap, and the coefficient above all on the assumption that electrons and holes have the same relaxation time. At 900 K they hold only for a perfect crystal, since a real one's defects can outnumber so few carriers. At 900 K the coefficient can be tens of μV/K off, since the sums count no state over 18 kT from the Fermi level. At 300 and 600 K the gap is too wide for the sums to give them.", "A null Seebeck coefficient at one doping is where the Fermi level would lie over 0.5 eV beyond the gap, which wasn't calculated."]}, "run_times": {"this_property": ["r²SCAN single point, 2 runs (8 atoms): 6 s (54 k-points) and 11 s (256 k-points) on 4 vCPUs (AMD EPYC).", "r²SCAN single point with band energies, 2 runs (8 atoms, 54 k-points): 7 s (bands at 6 k-points) and 8 s (bands at 19 k-points) on 4 vCPUs (AMD EPYC).", "r²SCAN+SOC single point with band energies, 3 runs (8 atoms, 54 k-points): from 10 s (bands at 19 k-points) to 21 s (bands at 69 k-points) on 16 vCPUs (AMD EPYC), summing to 43 s.", "r²SCAN+SOC single point with band energies (8 atoms, 54 k-points, bands at 2 k-points): 16 s on 4 vCPUs (AMD EPYC).", "BoltzTraP2, band interpolation and Boltzmann transport (8 atoms, 12 bands, 88 irreducible k-points): 8 s on 4 vCPUs (AMD EPYC).", "BoltzTraP2, band interpolation and search for valleys (8 atoms, 12 bands, 88 irreducible k-points): 6 s on 4 vCPUs (AMD EPYC).", "Together these used 16 vCPU-minutes."]}}